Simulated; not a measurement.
{"formula": "FePd9Ag2", "space_group": "P4/mmm", "property": "relaxed structure and formation energy", "method": {"name": "r²SCAN", "program": "dft", "known_error": "On magnetic metals in our tests, it missed measured formation enthalpies by 0.08 eV per atom and volumes by 2% on average. Its competing phases and elements may have used any of our builds. Put on one zero, their energies agreed within 0.13 meV per atom in nine of ten, but about one magnetic run in fifty ended in another state."}, "notes": ["A learned potential took the relaxation's first steps, and DFT finished it. No distortion of lower symmetry was looked for, except any that an order of spins or orbitals brings, so the crystal may be unstable against one.", "The hull is built from a list of measured and predicted phases of these elements, in the same method. Most of those were relaxed by a learned potential and then loosely by DFT, which in a few left the potential's cell as it was.", "In our tests the cohesive energies of 22 transition metals missed by 0.4 eV per atom on average, and a compound carries its elements' errors in proportion.", "The states at the Fermi level are averaged over about 0.1 eV.", "A label such as Pd1 counts that element's sites, in the structure's order.", "The formation energy is relative to ferromagnetic bcc Fe, fcc Pd (ferromagnetic in r²SCAN, unlike the real metal; the moments lower that metal by about 10 meV per Pd atom) and fcc Ag.", "Our list of phases has no other structure of this formula, so none was compared.", "r²SCAN puts the magnetic metals Cr, Fe and Co too low in energy beside many of their compounds, so one that has been made can seem unstable, most of all where that element is among its competing phases. In our tests, the formation energies of CoSb, Co₂P, Zr₂Co, HfCo₂, FeGe, FeSi and Cr₃Si lay about 0.1 to 0.2 eV per atom above measured ones, but those of Pt's alloys with Cr or Fe (CrPt₃, FePt, FePt₃ and Fe₃Pt) lay about as far below.", "r²SCAN can give a metal moments that are too large, or that the real one lacks, and can choose the wrong order."], "structure": {"cell": {"a": 3.938, "c": 11.683}, "sites": [["Fe", "1a", 0, 0, 0], ["Pd", "1c", 0.5, 0.5, 0], ["Pd", "2e", 0, 0.5, 0.5], ["Pd", "2h", 0.5, 0.5, 0.3284], ["Pd", "4i", 0, 0.5, 0.1572], ["Ag", "2g", 0, 0, 0.33]], "relaxed_in": "r²SCAN", "before_relaxation": {"source": "a calculated one from the Alexandria database", "space_group": "P4/mmm", "cell": {"a": 3.97, "c": 11.814}, "sites": [["Fe", "1a", 0, 0, 0], ["Pd", "1c", 0.5, 0.5, 0], ["Pd", "2e", 0, 0.5, 0.5], ["Pd", "2h", 0.5, 0.5, 0.3284], ["Pd", "4i", 0, 0.5, 0.1571], ["Ag", "2g", 0, 0, 0.3298]]}}, "values": {"formation_energy_eV_per_atom": -0.076, "energy_above_hull_meV_per_atom": 24, "cohesive_energy_eV_per_atom": 4.02, "band_gap_eV": 0.0, "states_at_fermi_level_per_eV_per_atom": 0.84, "unenhanced_sommerfeld_coefficient_mJ_per_K2_per_mol_of_atoms": 1.97, "density_g_per_cm3": 11.26, "volume_Å3_per_atom": 15.1, "magnetic_order": "ferromagnetic", "kind_of_order_is_decided_in_this_method": true, "net_moment_μB_per_formula_unit": 5.64, "dimensions_of_bonding": 3, "is_polar": false, "nearest_neighbours_Å": {"Fe–Pd": 2.69, "Pd–Pd": 2.69, "Pd–Ag": 2.78}, "neighbours": {"Fe": "12 Pd (8 at 2.69 and 4 at 2.78 Å) [cuboctahedron]", "Pd1": "8 Pd at 2.69 Å and 4 Fe at 2.78 Å [cuboctahedron]", "Pd2": "8 Pd (4 at 2.78 and 4 at 2.81 Å) and 4 Ag at 2.80 Å [cuboctahedron]", "Pd3": "4 Ag at 2.78 Å and 8 Pd at 2.81 Å [cuboctahedron]", "Pd4": "2 Fe at 2.69 Å, 8 Pd (2 at 2.69, 4 at 2.78 and 2 at 2.81 Å) and 2 Ag at 2.82 Å [cuboctahedron]", "Ag": "12 Pd (4 at 2.78, 4 at 2.80 and 4 at 2.82 Å) [cuboctahedron]"}, "shortest_distances_of_other_pairs_Å": {"Fe–Ag": 3.86, "Fe–Fe": 3.94, "Ag–Ag": 3.94}, "lowest_mixture_of_other_formulas": [{"formula": "FePd8", "space_group": "I4/mmm", "share_of_atoms": 0.5, "formation_energy_eV_per_atom": -0.104, "structure_is_from": "OQMD"}, {"formula": "PdAg", "space_group": "R-3m", "share_of_atoms": 0.333, "formation_energy_eV_per_atom": -0.076, "structure_is_from": "the Materials Project"}, {"formula": "FePd5", "space_group": "Cmmm", "share_of_atoms": 0.167, "formation_energy_eV_per_atom": -0.135, "structure_is_from": "Alexandria"}], "energy_above_that_mixture_meV_per_atom": 24}, "run_times": {"relaxation_and_ground_state": ["The learned potential PET-OMat, first guess at the structure, which DFT may not use (12 atoms): 10 s on 4 vCPUs (AMD EPYC).", "r²SCAN single point, 4 runs (12 atoms): from 15 s (256 k-points, light settings) to 25 s (256 k-points, spin-polarised, light settings) on 4 vCPUs (AMD EPYC), summing to 81 s.", "r²SCAN single point, 9 runs (spin-polarised): from 18 s (24 atoms, 128 k-points, light settings) to 65 s (48 atoms, 64 k-points, light settings) on 16 vCPUs (AMD EPYC), summing to 4.5 min.", "r²SCAN relaxation, 3 runs (spin-polarised): from 14 s (12 atoms, 196 k-points, 4 steps) to 76 s (24 atoms, 324 k-points, 4 steps) on 16 vCPUs (AMD EPYC), summing to 2.0 min.", "r²SCAN single point with band energies (12 atoms, 648 k-points, bands at 126 k-points, spin-polarised): 27 s on 16 vCPUs (AMD EPYC).", "Together these used 1.9 vCPU-hours."]}}